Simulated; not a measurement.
{"material": "amorphous Al₅₇B₂₉Si₁₄ oxynitride with 36% N", "family": "silicate glasses and oxynitrides", "design": {"base": "Al", "second": "B", "second_percent": 29, "third": "Si", "third_percent": 14, "fourth": null, "fourth_percent": 0, "nitrogen": 36}, "nominal_atomic_percent": {"Al": 24.46, "B": 12.44, "N": 20.55, "O": 36.54, "Si": 6.01}, "method": "One cell of this glass, which learned potentials quenched from the melt and DFT then relaxed. One cell's values scatter about the glass's. Springs kept the hot anions from pairing. So fast a quench leaves more disorder than a real glass has, and the composition may really crystallise or unmix. VASP then calculated the cells in r²SCAN+rVV10 at one k-point, without spin. A cell counts as relaxed if no force is over 0.15 eV/Å. A learned potential proposes how the ions follow a strain or a field, and directions in which it slides are pinned. That can leave one cell's modulus a fifth too high. The moduli are Voigt's averages, an upper bound. Neighbours are counted within 1.32 times the cation's usual distance to its three nearest anions, and their means are over the cations. The mean bond length averages each kind of bond's median. The formation energy is from the elements' crystals and molecules, whose runs had their own cutoff and k-meshes, with no correction. The electrons' responses are plain r²SCAN's. The spectrum is of independent electrons on a finer mesh, with the empty bands raised by HSE06's shift. Tauc's line is fitted where α is 30,000 to 200,000 per cm, and no gap is given where it ends well below the cells' lowest transitions. The index is at 633 nm, from ε∞ in a finite field, with that spectrum's dispersion.", "check_against_measurements": {"summary": "Against measurements on dense films and bulk glasses of oxides and oxynitrides, this method's mean error, and its root-mean-square error in a change, were: density 1% low and 5% (45 cases); Young's modulus 18% low and 21% (29 cases); index 1% high and 3% (34 cases); dielectric constant κ 3% low and 37% (76 cases); Tauc gap 13% low and 23% (31 cases, and 1 with no value). Over amorphous materials of all sorts, they were 1% high and 2% for 50 bond lengths, and 1% high and 13% for 53 coordination numbers. No formation energy or thermal conductivity was compared.", "properties": {"density": {"bar": "met", "least_change_taken_as_resolved": "12%"}, "Young's modulus": {"bar": "missed, with an error in a change of 21% (23% among films), against a bar of 11% and 64% for predicting no change", "least_change_taken_as_resolved": "26%"}, "refractive index": {"bar": "missed, with an error in a change of 4.1% among films, against a bar of 3.5% and 19% for predicting no change", "least_change_taken_as_resolved": "7%"}, "dielectric constant κ": {"bar": "missed, with an error in a change of 37% (45% among films), against a bar of 15% and 90% for predicting no change", "least_change_taken_as_resolved": "45%"}, "Tauc gap": {"bar": "missed, with an error in a change of 23%, against a bar of 9% and 39% for predicting no change", "least_change_taken_as_resolved": "26%"}, "mean bond length": {"bar": "missed, with an error in a change of 2.7% among films, against a bar of 2% and 22% for predicting no change", "least_change_taken_as_resolved": "4%"}, "mean coordination number": {"bar": "missed, with an error in a change of 13% (15% among films), against a bar of 10% and 69% for predicting no change", "least_change_taken_as_resolved": "17%"}}}, "caution": "Some of these results are doubtful; see the notes after them.", "atoms_in_the_cell": {"Al": 24, "B": 12, "N": 20, "O": 36, "Si": 6}, "density_g_per_cm3": 2.664, "youngs_modulus_gpa": 127.297, "mean_coordination": 3.714, "mean_bond_length_angstrom": 1.708, "formation_energy_ev_per_atom": -2.264, "bulk_modulus_gpa": 98.022, "shear_modulus_gpa": 49.588, "failures": [], "structure_from_the_learned_potential": {"cubic_cell_side_angstrom": 10.395, "positions_angstrom": {"Al": [[7.095, 0.647, 1.911], [2.602, 9.696, 6.311], [9.884, 3.526, 0.111], [3.933, 6.349, 1.835], [10.143, 8.561, 6.01], [9.597, 9.049, 2.893], [2.542, 2.71, 0.227], [2.173, 5.158, 9.712], [3.456, 9.016, 3.101], [4.983, 3.639, 4.659], [7.462, 9.07, 4.764], [1.635, 4.428, 2.367], [6.093, 0.732, 9.377], [6.785, 1.308, 6.109], [9.635, 6.122, 1.778], [1.463, 4.905, 6.412], [5.721, 5.753, 9.582], [1.561, 10.352, 1.251], [1.477, 1.786, 6.563], [6.221, 3.967, 7.025], [1.007, 7.339, 8.132], [3.462, 0.636, 9.028], [7.099, 5.769, 5.118], [7.967, 3.622, 2.573]], "B": [[2.011, 7.691, 0.276], [10.205, 8.347, 0.368], [4.819, 9.498, 5.695], [8.092, 3.142, 5.21], [7.339, 6.934, 8.038], [5.735, 4.38, 1.793], [4.599, 3.296, 9.047], [8.309, 1.084, 3.683], [2.342, 2.99, 4.459], [9.18, 6.012, 6.914], [0.93, 0.263, 4.044], [5.81, 7.575, 3.349]], "N": [[7.779, 6.125, 6.841], [0.76, 7.568, 9.931], [10.091, 7.939, 4.307], [5.525, 4.249, 8.625], [7.89, 3.225, 6.71], [8.037, 10.069, 3.286], [4.299, 8.941, 6.876], [7.988, 4.26, 4.31], [8.115, 1.712, 4.903], [1.243, 4.043, 0.537], [8.588, 9.418, 6.135], [6.838, 8.33, 7.983], [9.434, 7.848, 1.431], [4.786, 7.84, 2.545], [6.809, 7.385, 4.211], [2.21, 3.343, 5.838], [4.725, 1.908, 9.254], [1.312, 0.402, 5.305], [0.529, 10.385, 2.8], [7.421, 0.369, 0.178]], "O": [[1.782, 5.718, 8.062], [3.678, 2.44, 4.061], [5.571, 1.146, 2.606], [5.429, 4.362, 3.118], [1.576, 6.2, 5.31], [8.355, 1.885, 2.518], [9.105, 4.505, 1.46], [9.895, 7.133, 7.262], [7.327, 6.34, 9.251], [3.258, 3.782, 9.384], [2.398, 8.801, 0.914], [4.694, 7.092, 9.001], [2.201, 7.874, 3.355], [2.794, 6.534, 0.367], [6.717, 3.609, 1.327], [2.571, 0.693, 7.514], [2.195, 1.001, 10.294], [3.139, 0.265, 2.384], [1.341, 8.616, 6.951], [5.515, 2.537, 5.98], [0.085, 2.37, 7.408], [0.527, 5.801, 2.889], [6.056, 10.066, 5.387], [4.777, 9.772, 9.301], [5.212, 5.414, 0.947], [10.297, 9.78, 0.338], [6.895, 0.57, 7.748], [5.567, 4.995, 5.666], [9.108, 10.032, 8.641], [3.787, 9.66, 4.755], [3.05, 5.262, 2.772], [3.641, 2.711, 1.535], [9.751, 1.806, 10.391], [9.984, 4.858, 6.668], [1.439, 3.085, 3.463], [9.269, 4.105, 9.008]], "Si": [[9.059, 0.397, 10.091], [9.337, 3.48, 7.538], [7.906, 9.608, 7.621], [4.047, 1.614, 2.604], [1.055, 6.976, 4.011], [5.136, 8.466, 8.284]]}}, "structure_relaxed_by_dft": {"cubic_cell_side_angstrom": 10.394, "positions_angstrom": {"Al": [[7.103, 0.639, 1.91], [2.605, 9.709, 6.303], [9.87, 3.542, 0.119], [3.912, 6.349, 1.836], [10.143, 8.554, 6.013], [9.617, 9.055, 2.894], [2.539, 2.71, 0.232], [2.157, 5.154, 9.716], [3.453, 9.003, 3.087], [4.948, 3.647, 4.669], [7.461, 9.074, 4.76], [1.63, 4.421, 2.378], [6.092, 0.735, 9.376], [6.804, 1.325, 6.117], [9.599, 6.127, 1.844], [1.466, 4.901, 6.422], [5.696, 5.748, 9.585], [1.565, 10.357, 1.252], [1.488, 1.791, 6.583], [6.218, 3.966, 7.017], [1.016, 7.344, 8.118], [3.455, 0.634, 9.038], [7.104, 5.764, 5.106], [7.95, 3.622, 2.566]], "B": [[2.009, 7.698, 0.272], [10.203, 8.354, 0.358], [4.821, 9.494, 5.699], [8.114, 3.148, 5.204], [7.33, 6.939, 8.035], [5.715, 4.354, 1.781], [4.585, 3.291, 9.035], [8.325, 1.084, 3.686], [2.336, 2.981, 4.469], [9.177, 6.018, 6.907], [0.95, 0.301, 4.043], [5.817, 7.569, 3.327]], "N": [[7.78, 6.135, 6.838], [0.772, 7.599, 9.913], [10.106, 7.93, 4.306], [5.502, 4.25, 8.611], [7.892, 3.221, 6.716], [8.051, 10.066, 3.283], [4.302, 8.955, 6.888], [8.006, 4.27, 4.304], [8.138, 1.71, 4.907], [1.236, 4.039, 0.554], [8.589, 9.419, 6.13], [6.835, 8.339, 7.997], [9.455, 7.847, 1.433], [4.799, 7.841, 2.514], [6.824, 7.384, 4.187], [2.229, 3.344, 5.842], [4.722, 1.908, 9.257], [1.338, 0.438, 5.305], [0.543, 0.001, 2.804], [7.422, 0.357, 0.173]], "O": [[1.768, 5.711, 8.066], [3.679, 2.424, 4.063], [5.58, 1.136, 2.603], [5.44, 4.316, 3.118], [1.593, 6.192, 5.316], [8.344, 1.889, 2.513], [9.085, 4.515, 1.466], [9.892, 7.139, 7.27], [7.303, 6.328, 9.242], [3.234, 3.775, 9.375], [2.399, 8.804, 0.925], [4.681, 7.096, 9.0], [2.215, 7.838, 3.322], [2.782, 6.526, 0.372], [6.707, 3.598, 1.3], [2.573, 0.693, 7.526], [2.192, 1.005, 10.301], [3.148, 0.257, 2.387], [1.344, 8.621, 6.933], [5.519, 2.538, 5.972], [0.104, 2.397, 7.425], [0.534, 5.788, 2.898], [6.058, 10.068, 5.384], [4.773, 9.777, 9.318], [5.188, 5.401, 0.947], [10.293, 9.799, 0.354], [6.891, 0.57, 7.748], [5.571, 5.001, 5.66], [9.114, 10.028, 8.639], [3.781, 9.624, 4.751], [3.06, 5.237, 2.782], [3.636, 2.705, 1.539], [9.736, 1.823, 10.377], [9.986, 4.859, 6.662], [1.433, 3.078, 3.47], [9.273, 4.129, 9.01]], "Si": [[9.062, 0.399, 10.089], [9.336, 3.498, 7.54], [7.907, 9.61, 7.617], [4.054, 1.608, 2.61], [1.069, 6.964, 4.015], [5.133, 8.474, 8.298]]}}, "notes_on_the_results": {"known_limit": "Over the 6 cells of amorphous Al₅₇B₂₉Si₁₄ oxynitride with 36% N, 7 of the 73 B atoms have only two neighbours. The learned potential's fast quench often leaves such atoms, so boron's coordination here, and the properties that depend on it, needn't be a real glass's."}, "run_times": ["melt and quench on the learned potential PET-MAD-S 1.6 (with VASP's single points, to correct its pressure), 6 runs (98 to 100 atoms): 6,647 to 7,516 s each on 4 vCPUs (AMD EPYC).", "r²SCAN+rVV10 relaxation in VASP, 6 runs (98 to 100 atoms): 219 to 442 s each on 16 vCPUs (AMD EPYC, Intel Xeon).", "r²SCAN response to a field in VASP, 4 runs (98 to 100 atoms): 471 to 742 s each on 16 vCPUs (AMD EPYC, Intel Xeon).", "r²SCAN+rVV10 force constants in VASP, 4 runs (98 to 100 atoms): 489 to 690 s each on 16 vCPUs (AMD EPYC, Intel Xeon).", "r²SCAN+rVV10 elastic constants in VASP, 6 runs (98 to 100 atoms): 529 to 982 s each on 16 vCPUs (AMD EPYC, Intel Xeon).", "HSE06 levels in VASP, 4 runs (98 to 100 atoms): 57 to 116 s each on 16 vCPUs (AMD EPYC, Intel Xeon).", "r²SCAN optical spectrum in VASP, 4 runs (98 to 100 atoms): 391 to 574 s each on 16 vCPUs (AMD EPYC, Intel Xeon)."]}